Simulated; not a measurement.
{"reaction": "SnEt4 → SnEt3 + Et", "what": "Loss of Et from tetraethyltin as a radical, in the gas", "ligands": {"Et": "ethyl"}, "about": "Each species is calculated as one uncharged molecule in vacuum, in its lowest form found, whatever its form in a real solid, liquid or vapour. Molecules are chosen to fill series, and some have never been made.", "series": ["Loss of Et from MEt4 as a radical, in the gas", "Loss of X from SnX4 as a radical, in the gas", "Loss of Et from SnEtZ3 as a radical, in the gas", "Loss of Et from SnEtₙH₄₋ₙ as a radical, in the gas", "Loss of Et from SnEtₙ as a radical, in the gas"], "method": {"program": "The DFT code, in Gaussian basis sets, with all electrons and scalar relativity (X2C).", "structures": "Shapes, conformers and spins were searched with the learned potential OrbMol-v2. The lowest few of each spin were then relaxed in PBE0-D3(BJ), which also gave the harmonic vibrations. That used x2c-TZVPPall on C and H, and the energies' basis on other atoms.", "energies": "Single points on those structures, each with a search for lower electronic states, in x2c-TZVPPall (quadruple zeta from K on) with added diffuse functions, and with no counterpoise correction. Open shells are unrestricted, and so is a singlet where that lowers it. Each species has the spin that is lowest in ωB97M-V, which is the main method. ωB97M(2) is a double hybrid.", "CCSD(T)": "On restricted Hartree–Fock orbitals, in x2c-TZVPPall, plus MP2's change on going to x2c-QZVPPall with added diffuse functions. Hf to Hg instead have cc-pwCVTZ-PP and cc-pwCVQZ-PP, with core potentials. The valence is correlated, with any shells just under it, and the rest is frozen. It isn't extrapolated to a complete basis.", "thermal_terms": "An ideal gas at 1 bar, of rigid rotors with PBE0-D3(BJ)'s unscaled harmonic vibrations. The entropy of modes under about 100 cm⁻¹ is damped by Grimme's formula. Only one conformer counts, so entropies and free energies of floppy molecules are rough. All the methods share these terms, and the spin–orbit shift.", "charges_and_bond_orders": "Intrinsic charges and spin populations come from the DFT code's own form of intrinsic atomic orbitals, and bond orders are Wiberg–Mayer indices in similar orbitals.", "spin_orbit_coupling": "Its shift is that of self-consistent two-component PBE0, in a triple-zeta basis with spin–orbit core potentials on heavy atoms. A light degenerate radical has its first-order lowering instead, and a free F, Cl or Br atom has its hydride's shift plus that lowering (an atom's from the DFT code's built-in PBE atom)."}, "check_against_measurements": "On 36 measured main-group bond enthalpies (nearly all to H, halogens or alkyls, and none of them to Ga or In), ωB97M-V is off by a mean of 10 kJ/mol (3.1%), and passes the marks that were set beforehand. Its changes between like molecules are 18% off, and 40 of the 40 clear ones have the right sign. The other methods' mean errors are PBE0-D3(BJ) 4.7% on 39, r²SCAN-D4 5.4% on 39, ωB97M(2) 3.3%, CCSD(T) 3.3% on 38. Cases that the two ωB97M functionals were probably fitted to don't count for those.", "check_of_the_search": "Of 139 random reactions that were searched again, with 2.5 times the effort and other random starts, 0 of 263 species and 2 of 32 saddles came out over 4 kJ/mol lower. The largest fall in a barrier was 41 kJ/mol (13%). The reaction enthalpies moved by a mean of 0.1 kJ/mol (0.04%). That leaves out 1 whose repeat hadn't ended.", "products_less_reactants": {"enthalpy_at_298_K_kJ_per_mol": {"ωB97M-V": 271.3, "PBE0-D3(BJ)": 259.3, "r²SCAN-D4": 238.4, "ωB97M(2)": 277.1, "CCSD(T)": 274.8}, "agreement": "The 5 values agree on its sign. They span 39 kJ/mol, or 14% of ωB97M-V's.", "its_parts_kJ_per_mol": {"ωB97M-V electronic energy": 285.1, "spin–orbit shift": -0.3, "PBE0-D3(BJ) zero-point energy": -16.5, "heating to 298 K": 2.9}, "PBE0-D3(BJ)_entropy_at_298_K_J_per_mol_K": 196, "ωB97M-V_Gibbs_energy_at_1_bar_kJ_per_mol": {"298 K": 213, "500 K": 171, "700 K": 130}, "D3(BJ)_dispersion's_part_of_PBE0's_value_kJ_per_mol": 13.3}, "the_broken_bond_in_PBE0-D3(BJ)": {"ligand": "Et", "distances_Å": {"Sn–C": 2.162}, "bond_order": 0.86, "relaxed_force_constant_N_per_m": 201, "ligand's_intrinsic_charge_e": -0.28, "ligand's_Bader_charge_e": -0.39, "electronic_energy_to_part_the_unrelaxed_fragments_kJ_per_mol": 308, "their_relaxation_afterwards_kJ_per_mol": {"the rest": -2, "the ligand": -33}}, "ceilings_on_the_rate": {"method": "A rough ceiling, as no path was searched: the equilibrium constant, times the rate at which the two products would rejoin if every collision of hard spheres 5 Å across did so, and at most kT/h. A barrier to rejoining, a change of spin or the need to line up makes the real rate lower, perhaps by powers of ten. It's the forward rate alone, in the high-pressure limit, so a small molecule at a reactor's pressure can be far slower, and a surface far faster. The rates aren't checked against measurements, and an error of 10 kJ/mol changes one 8-fold at 300 °C. The methods share their entropies, whose error can be tenfold too, and isn't in the spread.", "200 °C": {"log10_of_the_rate_per_s": {"ωB97M-V": -9.7, "PBE0-D3(BJ)": -8.3, "r²SCAN-D4": -6.0, "ωB97M(2)": -10.3, "CCSD(T)": -10.0}, "spread_across_methods_in_powers_of_ten": 4.3, "in_ωB97M-V": {"set_by": "the products' parting", "ΔH_kJ_per_mol": 271, "log10_of_the_prefactor_of_exp(−ΔH/RT)_per_s": 20.2}}, "300 °C": {"log10_of_the_rate_per_s": {"ωB97M-V": -4.4, "PBE0-D3(BJ)": -3.3, "r²SCAN-D4": -1.4, "ωB97M(2)": -4.9, "CCSD(T)": -4.7}, "spread_across_methods_in_powers_of_ten": 3.5, "in_ωB97M-V": {"set_by": "the products' parting", "ΔH_kJ_per_mol": 270, "log10_of_the_prefactor_of_exp(−ΔH/RT)_per_s": 20.2}}, "400 °C": {"log10_of_the_rate_per_s": {"ωB97M-V": -0.7, "PBE0-D3(BJ)": 0.2, "r²SCAN-D4": 1.8, "ωB97M(2)": -1.2, "CCSD(T)": -1.0}, "spread_across_methods_in_powers_of_ten": 3.0, "in_ωB97M-V": {"set_by": "the products' parting", "ΔH_kJ_per_mol": 269, "log10_of_the_prefactor_of_exp(−ΔH/RT)_per_s": 20.2}}}, "species": [{"species": "SnEt4", "name": "tetraethyltin", "formula": "C8H20Sn", "spin": "singlet", "starts_relaxed": {"by the learned potential": 40, "by DFT, until clearly higher": 3}, "in_PBE0-D3(BJ)": {"bonds_to_the_centre": [{"ligand": "Et", "count": 4, "distances_Å": {"Sn–C": 2.161}, "bond_order": 0.86, "relaxed_force_constant_N_per_m": 202, "ligand's_intrinsic_charge_e": -0.28}], "angles_degrees": {"C–Sn–C": [108, 109, 110, 112]}, "centre's_charge_e": {"intrinsic": 1.11, "Bader": 1.55}, "dipole_moment_D": 0.03, "highest_filled_level_eV": -7.01, "orbital_gap_eV": 6.74, "zero_point_energy_kJ_per_mol": 681.1, "entropy_at_298_K_J_per_mol_K": 516, "strongest_harmonic_infrared_bands_[cm⁻¹,km/mol]": [[669, 87], [1038, 55], [3029, 195], [3092, 158], [3114, 140]], "atoms_Å": "Sn 0.000 0.000 0.000; C -1.065 2.888 -0.118; C -1.427 1.544 0.500; H -0.091 3.241 0.231; H -1.796 3.664 0.127; H -1.010 2.829 -1.208; H -2.412 1.213 0.160; H -1.484 1.618 1.588; C -1.350 -0.264 -2.760; C 0.045 -0.176 -2.154; H -1.900 -1.130 -2.383; H -1.946 0.620 -2.525; H -1.319 -0.353 -3.850; H 0.637 -1.059 -2.410; H 0.587 0.685 -2.551; C 0.560 -2.944 0.727; C -0.543 -1.904 0.870; H 1.483 -2.620 1.215; H 0.803 -3.134 -0.321; H 0.280 -3.903 1.171; H -0.784 -1.736 1.922; H -1.464 -2.246 0.392; C 1.925 0.664 2.313; C 1.931 0.560 0.794; H 1.644 -0.283 2.781; H 2.906 0.941 2.710; H 1.213 1.416 2.662; H 2.223 1.509 0.339; H 2.660 -0.182 0.458"}}, {"species": "SnEt3", "name": "triethyltin", "formula": "C6H15Sn", "spin": "doublet", "⟨S²⟩_in_ωB97M-V": 0.752, "starts_relaxed": {"by the learned potential": 32, "by DFT, until clearly higher": 3}, "in_PBE0-D3(BJ)": {"bonds_to_the_centre": [{"ligand": "Et", "count": 3, "distances_Å": {"Sn–C": 2.183}, "bond_order": 0.88, "relaxed_force_constant_N_per_m": 178, "ligand's_intrinsic_charge_e": -0.25}], "angles_degrees": {"C–Sn–C": [106, 108]}, "centre's_charge_e": {"intrinsic": 0.76, "Bader": 1.08}, "centre's_intrinsic_spin_population": 0.8, "dipole_moment_D": 0.51, "highest_filled_level_eV": -5.19, "orbital_gap_eV": 2.82, "zero_point_energy_kJ_per_mol": 508.8, "entropy_at_298_K_J_per_mol_K": 457, "strongest_harmonic_infrared_bands_[cm⁻¹,km/mol]": [[666, 45], [1188, 33], [3029, 147], [3090, 69], [3118, 70]], "atoms_Å": "Sn 0.000 0.000 0.000; C -2.648 -1.116 1.212; C -1.373 -1.607 0.547; H -3.332 -1.940 1.435; H -2.439 -0.604 2.153; H -3.190 -0.411 0.576; H -1.592 -2.132 -0.389; H -0.838 -2.312 1.186; C -1.880 0.851 -2.282; C -1.196 1.477 -1.073; H -2.546 0.034 -1.993; H -2.485 1.582 -2.827; H -1.156 0.441 -2.991; H -0.537 2.295 -1.370; H -1.926 1.893 -0.376; C 2.177 0.291 -2.219; C 1.429 -0.786 -1.451; H 1.493 0.961 -2.747; H 2.785 0.910 -1.556; H 2.849 -0.138 -2.968; H 2.118 -1.451 -0.927; H 0.837 -1.413 -2.126"}}, {"species": "Et", "name": "ethyl radical", "formula": "C2H5", "smiles": "[CH2]C", "spin": "doublet", "⟨S²⟩_in_ωB97M-V": 0.753}], "run_times": ["search over shapes, conformers and spins, with the learned potential OrbMol-v2, 3 runs (7 to 29 atoms): 14 to 296 s each on 4 vCPUs (AMD EPYC, Intel Xeon).", "PBE0-D3(BJ) relaxations and vibrations, in the DFT code (29 atoms): 379 s on 16 vCPUs (AMD EPYC).", "single points in four functionals, with PBE0's charges and bond orders, in the DFT code (29 atoms): 142 s on 16 vCPUs (AMD EPYC).", "PBE0-D3(BJ) relaxations and vibrations, in the DFT code (22 atoms): 561 s on 8 vCPUs (AMD EPYC).", "single points in four functionals, with PBE0's charges and bond orders, in the DFT code (22 atoms): 129 s on 8 vCPUs (AMD EPYC).", "PBE0-D3(BJ) relaxations and vibrations, in the DFT code (7 atoms): 20 s on 4 vCPUs (AMD EPYC).", "single points in four functionals, with PBE0's charges and bond orders, in the DFT code (7 atoms): 19 s on 4 vCPUs (AMD EPYC).", "PBE0 single points without and with spin–orbit coupling, in the DFT code, 2 runs (22 to 29 atoms): 24 to 58 s each on 8 vCPUs (AMD EPYC).", "CCSD(T) in a triple-zeta basis, and MP2 in a quadruple-zeta one, in the DFT code, 2 runs (22 to 29 atoms): 36 to 40 s each on one H100.", "PBE0 single points without and with spin–orbit coupling, in the DFT code (7 atoms): 6 s on 4 vCPUs (AMD EPYC).", "CCSD(T) in a triple-zeta basis, and MP2 in a quadruple-zeta one, in the DFT code (7 atoms): 9 s on 4 vCPUs (AMD EPYC).", "PBE0-D3(BJ) single points of the two unrelaxed fragments, in the DFT code (22 atoms): 7 s on 8 vCPUs (AMD EPYC)."]}